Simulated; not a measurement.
{"formula": "Sr6As3P", "space_group": "P2_1/c", "property": "electric field gradients and quadrupole couplings", "method": {"name": "r²SCAN+rVV10", "program": "dft", "known_error": "In our tests on 74 crystals, 83 quadrupole couplings of various elements lay typically 10% from the measured ones, and within 25% four times in five, though small ones can be far off."}, "notes": ["The gradients are for atoms at rest. Vzz is the tensor's principal value of largest size. A coupling is the size of eQVzz/h, for the isotope's tabulated quadrupole moment Q (Stone, IAEA, INDC(NDS)-0833, 2021). A site's number counts its element's sites in the structure's order.", "The remaining notes are on the crystal's structure and ground state.", "The gap in r²SCAN+rVV10 is typically 20 to 30% too narrow, by our tests."], "structure": {"cell": {"a": 7.658, "b": 8.133, "c": 13.399, "beta": 124.91}, "sites": [["Sr", "4e", 0.1152, 0.1858, 0.4267], ["Sr", "4e", 0.2419, 0.6904, 0.425], ["Sr", "4e", 0.4006, 0.0782, 0.2527], ["As", "2a", 0, 0, 0], ["As", "4e", 0.2246, 0.0746, 0.7497], ["P", "2d", 0.5, 0, 0.5]], "relaxed_in": "r²SCAN+rVV10", "starting_structure": "a calculated one from the Alexandria database"}, "values": {"sites": {"Sr1": {"Vzz_1e21_V_per_m2": -9.43, "asymmetry": 0.69, "isotope": "87Sr", "quadrupole_coupling_size_MHz": 69.5, "highest_NQR_line_MHz": 11.1}, "Sr2": {"Vzz_1e21_V_per_m2": -9.42, "asymmetry": 0.67, "isotope": "87Sr", "quadrupole_coupling_size_MHz": 69.5, "highest_NQR_line_MHz": 11.1}, "Sr3": {"Vzz_1e21_V_per_m2": 8.88, "asymmetry": 0.08, "isotope": "87Sr", "quadrupole_coupling_size_MHz": 65.5, "highest_NQR_line_MHz": 10.9}, "As1": {"Vzz_1e21_V_per_m2": 6.59, "asymmetry": 0.53, "Vzz_axis": "at 68° to its shortest bond (to Sr)", "isotope": "75As", "quadrupole_coupling_size_MHz": 49.5, "highest_NQR_line_MHz": 25.9}, "As2": {"Vzz_1e21_V_per_m2": -5.09, "asymmetry": 0.33, "Vzz_axis": "at 13° to its shortest bond (to Sr)", "isotope": "75As", "quadrupole_coupling_size_MHz": 38.3, "highest_NQR_line_MHz": 19.5}, "P": {"Vzz_1e21_V_per_m2": 2.53, "asymmetry": 0.61}}}, "ground_state": {"method": "r²SCAN+rVV10", "program": "dft", "energy_above_hull_meV_per_atom": 50, "magnetic_order": "none"}, "notes_on_the_results": {"notes": ["By Löwdin's projections, As1's p orbital along the axis of Vzz holds 1.35 electrons, and the two across it 1.40 each on average; As2's p orbital along the axis of Vzz holds 1.39 electrons, and the two across it 1.35 each on average. These counts move charge from anions to cations, so they compare only between sites with like neighbours, and to about 0.03 electron. In our tests an imbalance of under 0.2 electron followed the gradient poorly."]}, "run_times": {"this_property": ["r²SCAN+rVV10 single point with electric field gradients (20 atoms, 60 k-points): 17 s on 16 vCPUs (AMD EPYC).", "r²SCAN+rVV10 single point (20 atoms, 60 k-points): 24 s on 16 vCPUs (AMD EPYC).", "Together these used 11 vCPU-minutes."]}}